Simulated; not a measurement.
{"formula": "LuNiSn", "space_group": "Pnma", "property": "Bader charges", "method": {"name": "r²SCAN, with Bader's analysis of the density", "program": "our DFT code", "known_error": "In our tests on over 100 crystals, our DFT code's and VASP's mean charges of an element differed by 0.01 e in the median, and by about 0.3 e at most, in perchlorates, where our DFT code's match a calculation with all the electrons."}, "notes": ["A Bader charge is not an oxidation state: in a salt it's usually smaller, and in an alloy it also counts how the atoms share the space.", "Our own script averages the atoms' charges, and gives any maximum of the density on a bond between two like atoms of a non-metal or metalloid to those atoms.", "Electrons between the atoms, as in an electride, count as an atom's unless the density has a maximum there.", "The values leave out spin–orbit coupling."], "caution": "The crystal's structure or ground state is in some doubt; see the notes after the results.", "structure": {"cell": {"a": 6.927, "b": 4.391, "c": 7.571}, "sites": [["Lu", "4c", 0.0124, 0.25, 0.2022], ["Ni", "4c", 0.2966, 0.25, 0.9149], ["Sn", "4c", 0.1906, 0.25, 0.5868]], "relaxed_in": "r²SCAN", "starting_structure": "a calculated one from the Materials Project"}, "values": {"mean_charges_e": {"Lu": 1.59, "Ni": -0.9, "Sn": -0.69}, "mean_basin_volumes_Å3": {"Lu": 15.3, "Ni": 17.9, "Sn": 24.4}}, "ground_state": {"method": "r²SCAN", "program": "our DFT code", "energy_above_hull_meV_per_atom": 0, "magnetic_order": "none"}, "notes_on_the_results": {"notes": ["The remaining notes are on the crystal's structure and ground state.", "Learned potentials relaxed some other structures of this formula and put them higher, and DFT didn't calculate them, so one may still be lower."]}, "run_times": {"this_property": ["Our DFT code, r²SCAN single point with Bader charges (12 atoms, 400 k-points): 27 s on 16 vCPUs (AMD EPYC)."]}}